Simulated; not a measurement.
{"formula": "SrLa2Al2O7", "space_group": "I4/mmm", "property": "point defect", "of": {"defect": "La vacancy"}, "method": {"name": "HSE06 supercell at one k-point, with the atoms held where r²SCAN left them after a search in PBEsol, and corrected for its size", "program": "VASP 6.6.1, with our DFT code for the band gap and the permittivities, and pydefect 0.10.1 for the correction", "known_error": "This sort of defect wasn't checked systematically, but donors' levels deeper than 0.1 eV were 0.3 eV from measured ones on average, and anion vacancies' 0.5 eV; it binds localised holes less deeply than our study in r²SCAN, by up to 2 eV in the widest gaps."}, "notes": ["Charges from +3 to −3 were calculated, in a supercell of 108 atoms whose images lie 11.3 Å apart. There, at one mean-value k-point, away from Γ, VASP relaxed 38 defect structures with PBEsol, and then, with r²SCAN, the best at each charge that the defect held. A relaxation stops, often at its first step in the second functional, once it is predicted to gain under 4 meV more in the first or 8 meV in the second, and that gain is counted. One that runs out of steps may have up to 50 meV left. The size correction (after Kumagai and Oba) uses a static permittivity of 20 to 26 by axis.", "The remaining notes are on the crystal's structure and ground state.", "The gap in r²SCAN is typically 20 to 30% too narrow, by our tests."], "caution": "Some of these results are doubtful; see the notes after them.", "values": {"stable_charges": null, "transition_levels": null}, "structure": {"cell": {"a": 3.751, "c": 20.582}, "sites": [["Sr", "2a", 0, 0, 0], ["La", "4e", 0, 0, 0.1801], ["Al", "4e", 0, 0, 0.4107], ["O", "2b", 0, 0, 0.5], ["O", "4e", 0, 0, 0.2992], ["O", "8g", 0, 0.5, 0.099]], "relaxed_in": "r²SCAN", "starting_structure": "a calculated one from the Materials Project"}, "ground_state": {"method": "r²SCAN", "program": "our DFT code", "energy_above_hull_meV_per_atom": 8, "magnetic_order": "none"}, "notes_on_the_results": {"notes": ["VASP then ran HSE06 on seven of the defect's structures and on the perfect cell, with the atoms held. Those are the states that were stable in r²SCAN or might become so, and the hybrid hasn't tested any other charge. The valence-band top is the perfect cell's highest level, moved by r²SCAN's step from its k-point to the true top, and the gap of 4.4 eV is HSE06's by our DFT code.", "Its levels in HSE06 aren't settled, since not every run finished soundly.", "Counting from the valence-band top, the study from r²SCAN's energies, in the same gap, has (0/−2) not settled; (−2/−3) at 1.46 eV. That study's energy at a charge of −2 isn't plain r²SCAN's, whose self-interaction tends to spread a carrier. The trapped hole's energy is taken from its orbital, as calculated in the same structure without that carrier.", "These further numbers aren't settled. By HSE06's own states, at +1, 0, −1, −2 and −3, (+1/0) lies 0.33 eV above the valence-band top, (0/−1) lies 0.64 eV above the valence-band top, (−1/−2) lies 0.74 eV above the valence-band top and (−2/−3) lies 0.91 eV above the valence-band top."]}, "run_times": {"this_property": ["Our DFT code, r²SCAN single point (12 atoms, 72 k-points): 7 s on 4 vCPUs (Intel Xeon Platinum 8488C).", "Our DFT code, HSE06 single point with band energies (12 atoms, 49 k-points, bands at 4 k-points): 49 s on 16 vCPUs (AMD EPYC).", "Our DFT code, r²SCAN single point with band energies (12 atoms, 144 k-points, bands at 4 k-points): 8 s on 4 vCPUs (Intel Xeon).", "Our DFT code, r²SCAN DFPT Γ-point phonons, permittivity and Born charges with their ground state (12 atoms, 72 k-points, further k-points of its own for the field's response): 82 s on 4 vCPUs (Intel Xeon Platinum 8124M).", "pydefect, finite-size charge corrections, 59 runs: 2 to 7 s each on 4 vCPUs, summing to 2.8 min.", "Its runs, timed or not, include those on the perfect crystal, and the semilocal search for the defect's structures."]}}